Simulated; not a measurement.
{"formula": "NaFePO4", "space_group": "Pnma", "property": "Bader charges", "method": {"name": "r²SCAN+U (U = 2.5 eV on Fe), with Bader's analysis of the density", "program": "our DFT code", "known_error": "In our tests on over 100 crystals, our DFT code's and VASP's mean charges of an element differed by 0.01 e in the median, and by about 0.3 e at most, in perchlorates, where our DFT code's match a calculation with all the electrons."}, "notes": ["A Bader charge is not an oxidation state: in a salt it's usually smaller, and in an alloy it also counts how the atoms share the space.", "Our own script averages the atoms' charges, and gives any maximum of the density on a bond between two like atoms of a non-metal or metalloid to those atoms.", "The remaining notes are on the crystal's structure and ground state.", "In our tests on oxides, the gap in r²SCAN with a U missed measured ones by 0.5 eV on average, and was about as often too wide as too narrow.", "r²SCAN+U can choose the wrong magnetic order, or give one to a crystal that really has none."], "caution": "The crystal's structure or ground state is in some doubt; see the notes after the results.", "values": {"mean_charges_e": {"Na": 0.89, "Fe": 1.48, "P": 3.86, "O": -1.56}, "mean_basin_volumes_Å3": {"Na": 8.1, "Fe": 11.6, "P": 2.8, "O": 14.7}}, "structure": {"cell": {"a": 10.137, "b": 6.267, "c": 5.112}, "sites": [["Na", "4a", 0, 0, 0], ["Fe", "4c", 0.1584, 0.25, 0.4927], ["P", "4c", 0.3151, 0.25, 0.9861], ["O", "4c", 0.1675, 0.25, 0.8993], ["O", "4c", 0.3305, 0.25, 0.2861], ["O", "8d", 0.1171, 0.5499, 0.3741]], "relaxed_in": "r²SCAN+U (U = 2.5 eV on Fe)", "starting_structure": "a calculated one from the Materials Project"}, "ground_state": {"method": "r²SCAN+U", "program": "our DFT code", "energy_above_hull_meV_per_atom": 45, "magnetic_order": "antiferromagnetic"}, "notes_on_the_results": {"notes": ["The remaining notes are on the crystal's structure and ground state.", "The crystal lies 45 meV per atom above another structure of this formula, a measured one (COD 4001804) in space group Pnma too but with its atoms arranged differently."]}, "run_times": {"this_property": ["Our DFT code, r²SCAN+U single point with Bader charges (56 atoms, 60 k-points, spin-polarised): 95 s on 16 vCPUs (AMD EPYC)."]}}